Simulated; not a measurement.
{"series": "Responses to fields and strains: GaN with 3n O on anion sites and n cation vacancies, in a cell of 48 formula units, stress-free", "what_changes": "the number n", "about": "These values are gathered from the members' own records, and the series may have further members that aren't given here. A pair of members is compared in the methods that have both. The methods disagree on it if two put it in opposite orders, each by more than any stated margin, and it's otherwise too close to tell if one is within that margin. Signs are counted likewise. A percentage is null where the mean size is within the margin. Agreement between methods doesn't show that they're right.", "quantities": [{"quantity": "the wurtzite phase's static permittivity along c", "methods_and_checks": ["DFT, for one domain at 0 K, from structures that the learned potential PET-MAD proposed. Each functional has its own relaxations. Against measurements, the static permittivity of stress-free cells in r²SCAN+rVV10 had errors of +0 to +1% (2 values) in GaN."], "members": [{"member": "n = 0 (Ga48N48)", "r²SCAN+rVV10": 10.54, "r²SCAN": 10.63, "PBEsol": 11.19, "LDA": 10.7, "HSE06": 10.28}, {"member": "n = 1 (Ga47N45O3)", "r²SCAN+rVV10": 10.49, "r²SCAN": 10.58, "PBEsol": 11.17, "LDA": 10.68, "HSE06": 10.25}, {"member": "n = 2 (Ga46N42O6)", "r²SCAN+rVV10": 10.39, "r²SCAN": 10.47, "PBEsol": 11.1, "LDA": 10.64, "HSE06": 10.13}], "agreement": {"margin": 0.05, "all methods": {"on_each_member's_sign": {"agree": 3, "disagree": 0}, "on_each_pair's_order": {"agree": 1, "disagree": 0, "too_close_to_tell": 2}}, "r²SCAN against r²SCAN+rVV10": {"on_each_member's_sign": {"agree": 3, "disagree": 0}, "on_each_pair's_order": {"agree": 2, "disagree": 0, "too_close_to_tell": 1}, "mean_difference": 0.0867, "mean_absolute_difference_as_percent_of_the_mean_size": 0.8, "mean_absolute_difference_in_changes_between_members_as_percent_of_their_mean_size": 6.7}, "PBEsol against r²SCAN+rVV10": {"on_each_member's_sign": {"agree": 3, "disagree": 0}, "on_each_pair's_order": {"agree": 2, "disagree": 0, "too_close_to_tell": 1}, "mean_difference": 0.68, "mean_absolute_difference_as_percent_of_the_mean_size": 6.5, "mean_absolute_difference_in_changes_between_members_as_percent_of_their_mean_size": 40.0}, "LDA against r²SCAN+rVV10": {"on_each_member's_sign": {"agree": 3, "disagree": 0}, "on_each_pair's_order": {"agree": 1, "disagree": 0, "too_close_to_tell": 2}, "mean_difference": 0.2, "mean_absolute_difference_as_percent_of_the_mean_size": 1.9, "mean_absolute_difference_in_changes_between_members_as_percent_of_their_mean_size": 60.0}, "HSE06 against r²SCAN+rVV10": {"on_each_member's_sign": {"agree": 3, "disagree": 0}, "on_each_pair's_order": {"agree": 2, "disagree": 0, "too_close_to_tell": 1}, "mean_difference": -0.253, "mean_absolute_difference_as_percent_of_the_mean_size": 2.4, "mean_absolute_difference_in_changes_between_members_as_percent_of_their_mean_size": 13.3}}}, {"quantity": "the wurtzite phase's e33, in C/m²", "methods_and_checks": ["DFT, for one domain at 0 K, from structures that the learned potential PET-MAD proposed. Each functional has its own relaxations. This quantity wasn't checked against measurements in GaN."], "members": [{"member": "n = 0 (Ga48N48)", "r²SCAN+rVV10": 0.79, "r²SCAN": 0.73, "PBEsol": 0.75, "LDA": 0.81, "HSE06": 0.77}, {"member": "n = 1 (Ga47N45O3)", "r²SCAN+rVV10": 0.77, "r²SCAN": 0.7, "PBEsol": 0.72, "LDA": 0.78, "HSE06": 0.74}, {"member": "n = 2 (Ga46N42O6)", "r²SCAN+rVV10": 0.81, "r²SCAN": 0.75, "PBEsol": 0.77, "LDA": 0.83, "HSE06": 0.78}], "agreement": {"margin": 0.015, "all methods": {"on_each_member's_sign": {"agree": 3, "disagree": 0}, "on_each_pair's_order": {"agree": 2, "disagree": 0, "too_close_to_tell": 1}}, "r²SCAN against r²SCAN+rVV10": {"on_each_member's_sign": {"agree": 3, "disagree": 0}, "on_each_pair's_order": {"agree": 3, "disagree": 0}, "mean_difference": -0.0633, "mean_absolute_difference_as_percent_of_the_mean_size": 8.0, "mean_absolute_difference_in_changes_between_members_as_percent_of_their_mean_size": 25.0}, "PBEsol against r²SCAN+rVV10": {"on_each_member's_sign": {"agree": 3, "disagree": 0}, "on_each_pair's_order": {"agree": 3, "disagree": 0}, "mean_difference": -0.0433, "mean_absolute_difference_as_percent_of_the_mean_size": 5.5, "mean_absolute_difference_in_changes_between_members_as_percent_of_their_mean_size": 25.0}, "LDA against r²SCAN+rVV10": {"on_each_member's_sign": {"agree": 3, "disagree": 0}, "on_each_pair's_order": {"agree": 3, "disagree": 0}, "mean_difference": 0.0167, "mean_absolute_difference_as_percent_of_the_mean_size": 2.1, "mean_absolute_difference_in_changes_between_members_as_percent_of_their_mean_size": 25.0}, "HSE06 against r²SCAN+rVV10": {"on_each_member's_sign": {"agree": 3, "disagree": 0}, "on_each_pair's_order": {"agree": 2, "disagree": 0, "too_close_to_tell": 1}, "mean_difference": -0.0267, "mean_absolute_difference_as_percent_of_the_mean_size": 3.4, "mean_absolute_difference_in_changes_between_members_as_percent_of_their_mean_size": 25.0}}}, {"quantity": "the wurtzite phase's d33 with its plane clamped, in pm/V", "methods_and_checks": ["DFT, for one domain at 0 K, from structures that the learned potential PET-MAD proposed. Each functional has its own relaxations. This quantity wasn't checked against measurements in GaN."], "members": [{"member": "n = 0 (Ga48N48)", "r²SCAN+rVV10": 1.96, "r²SCAN": 1.82, "PBEsol": 1.96, "LDA": 1.98, "HSE06": 1.92}, {"member": "n = 1 (Ga47N45O3)", "r²SCAN+rVV10": 2.01, "r²SCAN": 1.87, "PBEsol": 2.0, "LDA": 2.03, "HSE06": 1.95}, {"member": "n = 2 (Ga46N42O6)", "r²SCAN+rVV10": 2.23, "r²SCAN": 2.08, "PBEsol": 2.23, "LDA": 2.25, "HSE06": 2.15}], "agreement": {"margin": 0.05, "all methods": {"on_each_member's_sign": {"agree": 3, "disagree": 0}, "on_each_pair's_order": {"agree": 2, "disagree": 0, "too_close_to_tell": 1}}, "r²SCAN against r²SCAN+rVV10": {"on_each_member's_sign": {"agree": 3, "disagree": 0}, "on_each_pair's_order": {"agree": 2, "disagree": 0, "too_close_to_tell": 1}, "mean_difference": -0.143, "mean_absolute_difference_as_percent_of_the_mean_size": 6.9, "mean_absolute_difference_in_changes_between_members_as_percent_of_their_mean_size": 3.7}, "PBEsol against r²SCAN+rVV10": {"on_each_member's_sign": {"agree": 3, "disagree": 0}, "on_each_pair's_order": {"agree": 2, "disagree": 0, "too_close_to_tell": 1}, "mean_difference": -0.00333, "mean_absolute_difference_as_percent_of_the_mean_size": 0.2, "mean_absolute_difference_in_changes_between_members_as_percent_of_their_mean_size": 3.7}, "LDA against r²SCAN+rVV10": {"on_each_member's_sign": {"agree": 3, "disagree": 0}, "on_each_pair's_order": {"agree": 2, "disagree": 0, "too_close_to_tell": 1}, "mean_difference": 0.02, "mean_absolute_difference_as_percent_of_the_mean_size": 1.0, "mean_absolute_difference_in_changes_between_members_as_percent_of_their_mean_size": 0.0}, "HSE06 against r²SCAN+rVV10": {"on_each_member's_sign": {"agree": 3, "disagree": 0}, "on_each_pair's_order": {"agree": 2, "disagree": 0, "too_close_to_tell": 1}, "mean_difference": -0.06, "mean_absolute_difference_as_percent_of_the_mean_size": 2.9, "mean_absolute_difference_in_changes_between_members_as_percent_of_their_mean_size": 14.8}}}, {"quantity": "the wurtzite phase's thickness coupling kt², in %", "methods_and_checks": ["DFT, for one domain at 0 K, from structures that the learned potential PET-MAD proposed. Each functional has its own relaxations. This quantity wasn't checked against measurements in GaN."], "members": [{"member": "n = 0 (Ga48N48)", "r²SCAN+rVV10": 1.6, "r²SCAN": 1.4, "PBEsol": 1.5, "LDA": 1.7, "HSE06": 1.6}, {"member": "n = 1 (Ga47N45O3)", "r²SCAN+rVV10": 1.6, "r²SCAN": 1.4, "PBEsol": 1.4, "LDA": 1.7, "HSE06": 1.6}, {"member": "n = 2 (Ga46N42O6)", "r²SCAN+rVV10": 1.9, "r²SCAN": 1.7, "PBEsol": 1.7, "LDA": 1.9, "HSE06": 1.8}], "agreement": {"margin": 0.15, "all methods": {"on_each_member's_sign": {"agree": 3, "disagree": 0}, "on_each_pair's_order": {"agree": 2, "disagree": 0, "too_close_to_tell": 1}}, "r²SCAN against r²SCAN+rVV10": {"on_each_member's_sign": {"agree": 3, "disagree": 0}, "on_each_pair's_order": {"agree": 2, "disagree": 0, "too_close_to_tell": 1}, "mean_difference": -0.2, "mean_absolute_difference_as_percent_of_the_mean_size": 11.8, "mean_absolute_difference_in_changes_between_members_as_percent_of_their_mean_size": 0.0}, "PBEsol against r²SCAN+rVV10": {"on_each_member's_sign": {"agree": 3, "disagree": 0}, "on_each_pair's_order": {"agree": 2, "disagree": 0, "too_close_to_tell": 1}, "mean_difference": -0.167, "mean_absolute_difference_as_percent_of_the_mean_size": 9.8, "mean_absolute_difference_in_changes_between_members_as_percent_of_their_mean_size": 33.3}, "LDA against r²SCAN+rVV10": {"on_each_member's_sign": {"agree": 3, "disagree": 0}, "on_each_pair's_order": {"agree": 2, "disagree": 0, "too_close_to_tell": 1}, "mean_difference": 0.0667, "mean_absolute_difference_as_percent_of_the_mean_size": 3.9, "mean_absolute_difference_in_changes_between_members_as_percent_of_their_mean_size": 33.3}, "HSE06 against r²SCAN+rVV10": {"on_each_member's_sign": {"agree": 3, "disagree": 0}, "on_each_pair's_order": {"agree": 2, "disagree": 0, "too_close_to_tell": 1}, "mean_difference": -0.0333, "mean_absolute_difference_as_percent_of_the_mean_size": 2.0, "mean_absolute_difference_in_changes_between_members_as_percent_of_their_mean_size": 33.3}}}, {"quantity": "the wurtzite phase's C33, in GPa", "methods_and_checks": ["DFT, for one domain at 0 K, from structures that the learned potential PET-MAD proposed. Each functional has its own relaxations. Against measurements, the stiffness of stress-free cells in r²SCAN+rVV10 had errors of −2 to +5% (5 values) in GaN."], "members": [{"member": "n = 0 (Ga48N48)", "r²SCAN+rVV10": 404.0, "r²SCAN": 399.0, "PBEsol": 382.0, "LDA": 409.0, "HSE06": 401.0}, {"member": "n = 1 (Ga47N45O3)", "r²SCAN+rVV10": 381.0, "r²SCAN": 377.0, "PBEsol": 359.0, "LDA": 384.0, "HSE06": 378.0}, {"member": "n = 2 (Ga46N42O6)", "r²SCAN+rVV10": 364.0, "r²SCAN": 361.0, "PBEsol": 343.0, "LDA": 367.0, "HSE06": 362.0}], "agreement": {"margin": 1.5, "all methods": {"on_each_member's_sign": {"agree": 3, "disagree": 0}, "on_each_pair's_order": {"agree": 3, "disagree": 0}}, "r²SCAN against r²SCAN+rVV10": {"on_each_member's_sign": {"agree": 3, "disagree": 0}, "on_each_pair's_order": {"agree": 3, "disagree": 0}, "mean_difference": -4.0, "mean_absolute_difference_as_percent_of_the_mean_size": 1.0, "mean_absolute_difference_in_changes_between_members_as_percent_of_their_mean_size": 5.0}, "PBEsol against r²SCAN+rVV10": {"on_each_member's_sign": {"agree": 3, "disagree": 0}, "on_each_pair's_order": {"agree": 3, "disagree": 0}, "mean_difference": -21.7, "mean_absolute_difference_as_percent_of_the_mean_size": 5.7, "mean_absolute_difference_in_changes_between_members_as_percent_of_their_mean_size": 2.5}, "LDA against r²SCAN+rVV10": {"on_each_member's_sign": {"agree": 3, "disagree": 0}, "on_each_pair's_order": {"agree": 3, "disagree": 0}, "mean_difference": 3.67, "mean_absolute_difference_as_percent_of_the_mean_size": 1.0, "mean_absolute_difference_in_changes_between_members_as_percent_of_their_mean_size": 5.0}, "HSE06 against r²SCAN+rVV10": {"on_each_member's_sign": {"agree": 3, "disagree": 0}, "on_each_pair's_order": {"agree": 3, "disagree": 0}, "mean_difference": -2.67, "mean_absolute_difference_as_percent_of_the_mean_size": 0.7, "mean_absolute_difference_in_changes_between_members_as_percent_of_their_mean_size": 2.5}}}]}